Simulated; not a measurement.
{"formula": "BaZn13", "space_group": "Fm-3c", "property": "surface energy and work function", "of": {"face": "(1 1 0)", "termination": "Zn, with 2 Zn at 0.20 Å beneath it as cut"}, "method": {"name": "r²SCAN on a slab", "program": "dft", "known_error": "In our r²SCAN tests, work functions were 0.2 eV too low on average and up to 0.7 (37 faces of 16 crystals), and five elements' mean surface energies within 21% of measurement; compounds' are untested."}, "notes": ["The surface stress is rough: in our test on one face of a metal, it went from 0.8 to 1.9 N/m with the mesh and the thickness.", "The cut breaks 38.1 Zn–Zn (2.57 to 2.91 Å) and 15.2 Ba–Zn (3.55 Å) bonds per nm², for the two new faces together.", "The slab is bare and stoichiometric. A learned potential (PET-OMat) chose its cut and starting positions, from which r²SCAN relaxed it. A reconstruction may have been missed, and no other thickness was tried."], "values": {"surface_energy_J_per_m2": 1.16, "work_function_eV": 4.44, "tensile_surface_stress_averaged_over_directions_N_per_m": 0.6, "outer_atoms_move_out_from_slab_middle_A": {"Zn": -0.14}}, "structure": {"cell": {"a": 12.192}, "sites": [["Ba", "8a", 0.25, 0.25, 0.25], ["Zn", "8b", 0, 0, 0], ["Zn", "96i", 0, 0.1194, 0.1786]], "relaxed_in": "r²SCAN", "starting_structure": "a calculated one from the Materials Project", "slab": {"atoms": 84, "thickness_A": 12.9, "surface_cell": {"a": 8.62, "b": 12.19, "gamma": 90.0}}}, "ground_state": {"method": "r²SCAN", "program": "dft", "energy_above_hull_meV_per_atom": 0, "magnetic_order": "none"}, "notes_on_the_results": {"notes": ["Another cut of this face gives 1.08 J/m²."]}, "run_times": {"this_property": ["The learned potential PET-OMat, first guess at the structure, which DFT may not use (28 atoms): 12 s on 4 vCPUs (AMD EPYC).", "The learned potential PET-OMat, screening and relaxations of candidate slabs, 5 runs: from 67 s (at most 112 atoms, 1 face) to 3.0 min (at most 112 atoms, 6 faces) on 16 vCPUs (AMD EPYC), summing to 10 min.", "r²SCAN relaxation in a fixed cell, 6 runs (cell with vacuum): from 45 s (56 atoms, 25 k-points, 4 steps) to 4.3 min (112 atoms, 15 k-points, 4 steps) on 16 vCPUs (AMD EPYC), summing to 11 min.", "r²SCAN single point, 10 runs: from 56 s (56 atoms, 49 k-points, cell with vacuum) to 4.7 min (56 atoms, 280 k-points) on 16 vCPUs (AMD EPYC), summing to 21 min.", "Together these used 11 vCPU-hours.", "These runs were for 6 cuts of its faces together."]}}